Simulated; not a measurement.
{"formula": "Ti2Ge3Si", "space_group": "C222_1", "property": "dilute substitutional solute", "of": {"solute": "Pd"}, "method": {"name": "r²SCAN supercell, relaxed in a fixed cell and corrected for its strain", "program": "dft", "known_error": "In pure non-magnetic metals, plain r²SCAN missed 22 measured heats of solution by 0.13 eV on average and up to 0.5, 32 changes of volume by 0.6 Å³ and up to 3.8, with transition metals' the worst, and 18 bindings with a vacancy by 0.07 eV and up to 0.2, and all three heats at saturation were 0.3 to 0.7 eV too high; no compound was checked."}, "notes": ["One atom of Pd took the place of one of Si or Ti or Ge in a supercell of 48 atoms that repeats every 9.9 Å, and the atoms were relaxed in the fixed cell. Each of five unlike sites was calculated.", "No site between the atoms was calculated. Each relaxation kept its starting symmetry, so a lower form with less would have been missed. Zero-point motion and the entropy of vibrations are left out.", "An element's sites are numbered in the order in which the structure lists them."], "values": {"replaces": "Si", "heat_of_solution_from_its_element_eV": 0.34, "chemical_potential_of_the_replaced_atom_for_that_heat_from_its_element_eV": -0.27, "heat_of_solution_at_saturation_eV": 1.35, "change_of_volume_Å3_per_solute_atom": 6.0}, "structure": {"cell": {"a": 4.967, "b": 8.526, "c": 8.701}, "sites": [["Ti", "4a", 0.2468, 0, 0], ["Ti", "4b", 0, 0.2484, 0.25], ["Ge", "4b", 0, 0.5824, 0.25], ["Ge", "8c", 0.2443, 0.1661, 0.5032], ["Si", "4b", 0, 0.9156, 0.25]], "relaxed_in": "r²SCAN", "starting_structure": "an ordered model of a disordered alloy, made by putting other elements into a structure from the Materials Project or the Crystallography Open Database and relaxing it with the learned potential PET-OMat"}, "ground_state": {"method": "r²SCAN", "program": "dft", "energy_above_hull_meV_per_atom": 77, "magnetic_order": "none"}, "notes_on_the_results": {"notes": ["Its heat of solution on Si is 0.34 eV, counted from fcc Pd (space group Fm-3m, ferromagnetic in r²SCAN, unlike the real metal; the moments lower it by about 10 meV per atom). That is for the growth of the host that favours the solute most, with a chemical potential, counted from the element at 0 K, of −0.27 eV for Si, in equilibrium with elemental Ge and solid Ti₅Ge₄ from the Materials Project. It would be 0.40 eV on Ti1, 0.44 eV on Ge2, 0.44 eV on Ge1 and 0.50 eV on Ti2, in the growth that favours each. At saturation the heat on Si is 1.35 eV, with chemical potentials, counted from the elements at 0 K, of −1.02 eV for Pd and −0.27 eV for Si, in equilibrium with elemental Ge, solid Ti₅Ge₄ from the Materials Project and solid TiPdSi from the Materials Project. The higher that is, the less dissolves. The host lies 77 meV per atom above its competing phases, which set the chemical potentials. Its own atoms' are on average that much higher, and one element's may be several times that, which would shift the heats.", "Relaxing moves the nearest atoms: 5 Ge by up to 0.13 Å inwards; 5 Ti by 0.05 Å outwards on average. By the cell's stress and the host's bulk modulus, each atom of Pd would swell the crystal by 6.0 Å³, or 39% of a mean atom's volume. For the fixed cell's strain, 0.01 eV has been taken off its energy there. The Pd has next to no moment."]}, "run_times": {"this_property": ["Choice of a supercell: 3 s on 16 vCPUs (AMD EPYC).", "r²SCAN single point, 13 runs: from 14 s (12 atoms, 864 k-points) to 4.3 min (48 atoms, 6×6×6 k-mesh) on 16 vCPUs (AMD EPYC), summing to 24 min.", "r²SCAN relaxation in a fixed cell, 10 runs (48 atoms, 3×3×3 k-mesh): from 33 s (4 steps) to 1.9 min (6 steps) on 16 vCPUs (AMD EPYC), summing to 11 min.", "Together these used 9.2 vCPU-hours.", "Its runs, timed or not, include those on the perfect crystal, but not any shared ones behind its elements' energies and its competing phases."]}}